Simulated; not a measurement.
{"formula": "Ag4HgGe2S7", "space_group": "Cc", "property": "large polarons", "method": {"name": "r²SCAN, by Fröhlich's model and Feynman's solution of it, from the band masses, the Born charges and the vibrations at Γ", "program": "dft", "known_error": "In our tests on six simple semiconductors and halides, the electrons' coupling lay within 20% of the value that follows from measurements in five (listed by Devreese, arXiv:cond-mat/0004497) and was half of it in CuCl (whose measured phonon we took from memory), and holes, edges of d or f bands and compounds of Pb, Bi or Po weren't tested."}, "notes": ["Spin–orbit coupling is left out. Where an edge is made of the levels of Hg, other than s levels, it can change that carrier's mass severalfold, and the other values change with the mass.", "Masses are in electron masses, at the polar phonons' energy from each band edge, and α is the Fröhlich coupling. The model leaves out short-range forces, which can trap a carrier whatever its α.", "Here k is in the reciprocal vectors of the cell that is given.", "The remaining notes are on the crystal's structure and ground state.", "r²SCAN puts Cu's and Ag's filled d levels too high, so such a compound's gap is typically 0.6 to 1.1 eV too narrow, and can close."], "caution": "Some of these results are doubtful; see the notes after them.", "values": {"electron_frohlich_coupling": null, "electron_polaron_binding_meV": null, "electron_polaron_mass_m_e": null, "hole_frohlich_coupling": null, "hole_polaron_binding_meV": null, "hole_polaron_mass_m_e": null, "mean_longitudinal_polar_phonon_meV": null}, "structure": {"cell": {"a": 17.621, "b": 6.818, "c": 10.585, "beta": 92.79}, "sites": [["Ag", "4a", 0, 0.1067, 0], ["Ag", "4a", 0.0644, 0.2815, 0.3645], ["Ag", "4a", 0.2144, 0.3136, 0.0716], ["Ag", "4a", 0.2775, 0.1711, 0.4555], ["Hg", "4a", 0.4293, 0.1648, 0.186], ["Ge", "4a", 0.1385, 0.179, 0.7119], ["Ge", "4a", 0.3487, 0.3291, 0.7844], ["S", "4a", 0.0495, 0.3299, 0.8215], ["S", "4a", 0.1074, 0.1254, 0.1683], ["S", "4a", 0.1638, 0.3384, 0.5404], ["S", "4a", 0.2439, 0.1703, 0.8556], ["S", "4a", 0.3147, 0.3594, 0.2522], ["S", "4a", 0.3902, 0.1855, 0.6122], ["S", "4a", 0.4342, 0.2882, 0.9418]], "relaxed_in": "r²SCAN", "starting_structure": "a calculated one from the Materials Project"}, "ground_state": {"method": "r²SCAN", "program": "dft", "energy_above_hull_meV_per_atom": 3, "magnetic_order": "none"}, "notes_on_the_results": {"notes": ["A polar vibration is so soft that the coupling depends on small errors in the forces. The lowest polar one lies at 22 cm⁻¹, and its kinetic energy is 56% Ag, 31% Hg and 13% S. Adding (2.5 meV)² to the square of each vibration's energy changes the coupling by more than our limit of 8%.", "ε∞ is 7.19 and ε₀ is 13.4, and 1/ε∞ − 1/ε₀, as a mean over directions, is 0.0644. The longitudinal polar modes that screen most lie between 3 and 50 meV. One mean stands for them only roughly. Of all this, only ε∞ counts as a value.", "Electrons, at Γ: the conductivity mass is 0.16, and α uses ⟨√m⟩² = 0.16. Summed over the polar modes, α is 0.86, and with a mean phonon of 16 meV the length √(ħ/2mω) is 38.5 Å. The polaron is bound by 13.8 meV, and its mass is 0.19. None of these numbers for the electrons counts as a value, since they rest on that soft vibration.", "Holes, at a point near k = (0, 0.54, 0): the conductivity mass is 1.2, and α uses ⟨√m⟩² = 1.4. Summed over the polar modes, α is 2.37, and with a mean phonon of 16 meV the length √(ħ/2mω) is 13.0 Å. The polaron is bound by 40.3 meV, and its mass is 2.1. With the band's anisotropy, the coupling is taken to add to the polaron's mass as α = 2.89 would in a round band. By direction and band, the masses run from about 0.78 to 5.3 or more, so one mass stands for them only roughly. Another valley at Γ, 0.07 eV further from the gap, is left out. None of these numbers for the holes counts as a value, since they rest on that soft vibration.", "With so narrow a calculated gap, ε∞ and a light band's mass can be far off, and the polarons' values with them."]}, "run_times": {"this_property": ["r²SCAN DFPT Γ-point phonons, permittivity and Born charges with their ground state (28 atoms, 45 k-points, 144-point k-mesh for the density and further k-points of its own for the field's response): 14 min on 16 vCPUs (AMD EPYC).", "r²SCAN DFPT Γ-point phonons with their ground state (28 atoms, 162 k-points): 23 min on 16 vCPUs (AMD EPYC).", "r²SCAN single point with band energies, 5 runs (28 atoms, 45 k-points): from 32 s (bands at 14 k-points) to 1.9 min (bands at 197 k-points) on 16 vCPUs (AMD EPYC), summing to 5.4 min.", "Together these used 11 vCPU-hours."]}}